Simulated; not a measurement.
{"formula": "MoSeS", "space_group": "R3m", "property": "pair of antisites", "of": {"defect": "S and Se on each other's sites", "charge": 0}, "method": {"name": "r²SCAN+rVV10 supercell, relaxed in a fixed cell", "program": "dft", "known_error": "It wasn't checked against measurement; in seven tests a larger cell changed it by up to 0.34 eV, and may change it by more where the two atoms aren't neighbours or leave their sites."}, "notes": ["Two nearby atoms of unlike elements, from among S and Se, were exchanged in a supercell of 75 atoms that repeats every 11.3 Å, and all atoms were relaxed in the fixed cell.", "Only the neutral defect was calculated, though in a crystal with a gap a charged one may cost less."], "caution": "Some of these results are doubtful; see the notes after them.", "values": {"energy_to_exchange_two_nearby_atoms_eV": -0.06}, "structure": {"cell": {"a": 3.241, "c": 19.07}, "sites": [["Mo", "3a", 0, 0, 0], ["Se", "3a", 0, 0, 0.2447], ["S", "3a", 0, 0, 0.4131]], "relaxed_in": "r²SCAN+rVV10", "starting_structure": "a calculated one from the Open Quantum Materials Database"}, "ground_state": {"method": "r²SCAN+rVV10", "program": "dft", "energy_above_hull_meV_per_atom": 7, "magnetic_order": "none"}, "notes_on_the_results": {"notes": ["The cheapest pair is S–Se (3.66 Å), whose exchange takes −0.06 eV. Since that is below zero, the crystal is lower with some atoms exchanged than in this order.", "The mean distance to the atoms that were nearest to each site goes from 2.41 to 2.53 Å with Se on S's site (3 Mo) and from 2.52 to 2.40 Å with S on Se's site (3 Mo).", "The crystal's gap in r²SCAN+rVV10 is 0.94 eV, and the swap leaves no level deep in it, and no free electrons or holes.", "A learned potential (PET-OMat) gave DFT its first guesses, and found no other low minimum by pushing the atoms around this pair, leaving aside any in which it goes back. Also relaxed: S–Se (3.21 Å), 0.01 eV higher. The relaxation kept any symmetry that the pair has, which may be all that stops its atoms from going back.", "The remaining notes are on the crystal's structure and ground state.", "At its size, the gap in r²SCAN+rVV10 is typically 20 to 40% too narrow, by our tests, and can be under half the real one."]}, "run_times": {"this_property": ["The learned potential PET-OMat, relaxations of a supercell with an antisite pair (75 atoms, 2 defect positions): 32 s on 16 vCPUs (AMD EPYC).", "r²SCAN+rVV10 relaxation in a fixed cell, 3 runs (75 atoms, 4 k-points): from 18 s (5 steps) to 40 s (4 steps) on 16 vCPUs (AMD EPYC), summing to 84 s.", "r²SCAN+rVV10 single point, 6 runs (75 atoms): from 24 s (4 k-points, spin-polarised) to 77 s (3×3×3 k-mesh) on 16 vCPUs (AMD EPYC), summing to 4.2 min.", "r²SCAN+rVV10 single point, 2 runs (3 atoms): 5 s (100 k-points) and 7 s (675 k-points) on 4 vCPUs (AMD EPYC).", "Together these used 1.7 vCPU-hours.", "Its runs, timed or not, include those on the perfect crystal."]}}